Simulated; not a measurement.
{"formula": "TiTeO3F2", "space_group": "P2_1/m", "property": "orbital make-up of the electronic states", "method": {"name": "r²SCAN+rVV10, with Löwdin's projections of the states", "program": "our DFT code", "known_error": "In our tests on 61 crystals, our DFT code and VASP agreed within 0.05 eV on a centre and 1 point on a share nine times in ten, but another choice of orbitals often changes a share by 10 to 60% of itself, and typically moves a centre by 0.1 eV, or by 0.3 for an early metal's d and 0.7 for a metal's p."}, "notes": ["Our DFT code projects the states on free atoms' orbitals, made orthogonal by Löwdin's method, and our own script averages over energy, so counts and shares are approximate.", "A shell's centre is the mean energy of the middle 80% of its filled states, over all its element's atoms, and its marks are the means around their 10% and 90% points. Its count includes its share of the bonds, so a formally empty shell has one too.", "What a shell has below the lowest energy that is counted, as in the 2s bands of N, O and F, is left out, so its count can be short.", "Energies are from the valence-band top, and states are counted down to −12 eV, or −17 for Te 5s. A shell may have gaps between its marks, so its centre is a mean and needn't be a level. Weight in a distant band can pull a mark far out, and the centre too.", "The shares of the highest filled and the lowest empty state are means over any states that are degenerate with them. Those within 0.3 eV can differ, since a flatter band nearby can outweigh that state.", "The rest of the states lies in shells that aren't named, such as most elements' outer s, or in no orbital, as between the atoms. Most metals' empty p shells aren't projected on, so their neighbours' counts and shares take in part of that weight.", "These states are calculated without spin–orbit coupling, which would split Te 5p.", "The remaining notes are on the crystal's structure and ground state.", "In a wide-gap oxide of Ti, V, Nb, Ta, Mo or W, the gap in r²SCAN+rVV10 is typically 0 to 15% below the measured edge of absorption, by our tests."], "caution": "The crystal's structure or ground state is in some doubt; see the notes after the results.", "structure": {"cell": {"a": 6.505, "b": 7.378, "c": 8.6, "beta": 111.72}, "sites": [["Ti", "4f", 0.1169, 0.0115, 0.2442], ["Te", "2e", 0.3661, 0.25, 0.7663], ["Te", "2e", 0.5958, 0.25, 0.2319], ["O", "2e", 0.057, 0.25, 0.2542], ["O", "2e", 0.5528, 0.25, 0.998], ["O", "4f", 0.1782, 0.0609, 0.7775], ["O", "4f", 0.3983, 0.0593, 0.221], ["F", "2a", 0, 0, 0], ["F", "2e", 0.8114, 0.25, 0.7774], ["F", "4f", 0.2388, 0.5268, 0.4698]], "relaxed_in": "r²SCAN+rVV10", "starting_structure": "a calculated one from the Materials Project"}, "values": {"filled_shells": {"Ti 3d": {"electrons_per_atom": 1.9, "centre_eV": -3.58, "lower_mark_eV": -5.3, "upper_mark_eV": -1.2}, "Te 5s": {"electrons_per_atom": 1.4, "centre_eV": -7.31, "lower_mark_eV": -10.6, "upper_mark_eV": -0.5}, "Te 5p": {"electrons_per_atom": 1.8, "centre_eV": -3.98, "lower_mark_eV": -5.9, "upper_mark_eV": -0.8}, "O 2p": {"electrons_per_atom": 4.9, "centre_eV": -2.29, "lower_mark_eV": -5.6, "upper_mark_eV": -0.6}, "F 2p": {"electrons_per_atom": 5.6, "centre_eV": -3.28, "lower_mark_eV": -5.0, "upper_mark_eV": -1.7}}, "shares_within_0.3_eV_of_the_valence_band_top_percent": {"O 2p": 65, "Te 5s": 13, "Te 5p": 12, "Ti 3d": 5, "F 2p": 4, "the rest": 2}, "shares_within_0.3_eV_of_the_conduction_band_bottom_percent": {"Ti 3d": 84, "O 2p": 5, "Te 5p": 5, "F 2p": 3, "the rest": 2}, "shares_of_the_highest_filled_state_percent": {"O 2p": 65, "Te 5s": 13, "Te 5p": 10, "F 2p": 6, "Ti 3d": 4, "the rest": 3}, "shares_of_the_lowest_empty_state_percent": {"Ti 3d": 91, "F 2p": 7, "Te 5p": 1, "the rest": 1}}, "ground_state": {"method": "r²SCAN+rVV10", "program": "our DFT code", "energy_above_hull_meV_per_atom": 0, "magnetic_order": "none"}, "notes_on_the_results": {"notes": ["The remaining notes are on the crystal's structure and ground state.", "The crystal's relaxation moved far from the starting structure.", "The crystal's relaxation began in space group P2_1/c with 56 atoms in the primitive cell, and ended within 0.03 Å of the higher symmetry of space group P2_1/m."]}, "run_times": {"this_property": ["Our DFT code, r²SCAN+rVV10 single point with density of states (28 atoms, 4×4×4 k-mesh, 504-point k-mesh for the density of states): 63 s on 16 vCPUs (AMD EPYC)."]}}